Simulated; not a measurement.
{"formula": "Ta2CoNiIr2Zn2", "space_group": "P-4m2", "property": "electric field gradients and quadrupole couplings", "method": {"name": "r²SCAN", "program": "dft", "known_error": "These runs use the DFT code's usual PAW data, as the ground state did."}, "notes": ["The gradients are for atoms at rest. Vzz is the tensor's principal value of largest size. A coupling is the size of eQVzz/h, for the isotope's tabulated quadrupole moment Q (Stone, IAEA, INDC(NDS)-0833, 2021). A site's number counts its element's sites in the structure's order.", "Spin–orbit coupling is left out, which can move the gradients at and beside Ta and Ir. In our tests it moved some heavy elements' by next to nothing, and Bi's in Bi₂Se₃ by over half.", "The gradients are those of the magnetic state, whose order, uneven filling of the orbitals or slight distortion can give a site a gradient or an asymmetry that the structure's symmetry forbids. Where it makes a site's atoms differ, the largest is given. An NQR line leaves out the hyperfine field of that order, which would split it.", "The remaining notes are on the crystal's structure and ground state.", "r²SCAN puts the magnetic metals Cr, Fe and Co too low in energy beside many of their compounds, so one that has been made can seem unstable, most of all where that element is among its competing phases.", "r²SCAN can give a metal moments that are too large, or that the real one lacks, and can choose the wrong order."], "caution": "Some of these results are doubtful; see the notes after them.", "values": {"sites": {"Ta": {"Vzz_1e21_V_per_m2": -1.73, "asymmetry": 0.8, "isotope": "181Ta", "quadrupole_coupling_size_MHz": 132, "highest_NQR_line_MHz": 26.4}, "Co": {"Vzz_1e21_V_per_m2": null}, "Ni": {"Vzz_1e21_V_per_m2": null}, "Ir1": {"Vzz_1e21_V_per_m2": 7.03, "asymmetry": 0.0, "Vzz_axis": "along c", "isotope": "191Ir", "quadrupole_coupling_size_MHz": 139, "highest_NQR_line_MHz": 69.3}, "Ir2": {"Vzz_1e21_V_per_m2": -6.52, "asymmetry": 0.0, "Vzz_axis": "along c", "isotope": "191Ir", "quadrupole_coupling_size_MHz": 129, "highest_NQR_line_MHz": 64.3}, "Zn": {"Vzz_1e21_V_per_m2": -0.16, "asymmetry": 0.58, "isotope": "67Zn", "quadrupole_coupling_size_MHz": 0.476, "highest_NQR_line_MHz": 0.135}}}, "structure": {"cell": {"a": 4.303, "c": 6.089}, "sites": [["Ta", "2g", 0, 0.5, 0.2497], ["Co", "1a", 0, 0, 0], ["Ni", "1c", 0.5, 0.5, 0.5], ["Ir", "1b", 0.5, 0.5, 0], ["Ir", "1d", 0, 0, 0.5], ["Zn", "2g", 0, 0.5, 0.7501]], "relaxed_in": "r²SCAN", "starting_structure": "a calculated one from the Open Quantum Materials Database"}, "ground_state": {"method": "r²SCAN", "program": "dft", "energy_above_hull_meV_per_atom": 19, "magnetic_order": "antiferromagnetic"}, "notes_on_the_results": {"notes": ["In 10²¹ V/m², Vzz comes out as under 0.005 in size at Co and +0.03 (asymmetry 0.00) at Ni. That isn't given as a value, since it changes much with the k-points.", "At Ir1, a coarser mesh of k-points changes the gradient by 10%.", "At Ir2, a coarser mesh of k-points changes the gradient by 7%.", "By Löwdin's projections in the DFT code, Ir1's d orbitals hold 8.09 electrons, and dxy + dx²−y² − (dxz + dyz)/2 − dz² is −0.01, with z along the axis of Vzz; Ir2's d orbitals hold 8.12 electrons, and dxy + dx²−y² − (dxz + dyz)/2 − dz² is +0.02, with z along the axis of Vzz. These counts move charge from anions to cations, so they compare only between sites with like neighbours, and to about 0.03 electron. A positive imbalance makes Vzz more positive, but uneven p orbitals, which aren't counted, often outweigh it.", "The gradient at Ir1 and Ir2 is less sure than the known error says.", "At Ta and Zn, a coarser mesh of k-points may change the gradient by up to a quarter, or by 0.04 × 10²¹ V/m² where it is small.", "Where the asymmetry is near 1, Vzz's sign and axis say little."]}, "run_times": {"this_property": ["r²SCAN single point with electric field gradients (16 atoms, 864 k-points, spin-polarised): 2.5 min on 16 vCPUs (Intel Xeon).", "r²SCAN single point with electric field gradients on a coarser k-mesh as a check (16 atoms, 392 k-points, spin-polarised): 6.1 min on 4 vCPUs (Intel Xeon).", "r²SCAN single point (16 atoms, 384 k-points, spin-polarised): 1.9 min on 16 vCPUs (Intel Xeon).", "Together these used 96 vCPU-minutes."]}}